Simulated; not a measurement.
{"formula": "TlCr(SeO4)2", "space_group": "P-3", "property": "band gap", "method": {"name": "HSE06, without phonons or spin–orbit coupling, but for the values that name the coupling", "program": "dft", "known_error": "In our tests on 44 magnetic insulators of 3d metals, HSE06 missed the measured gap, mostly an edge of absorption, by 0.7 eV on average, and was usually too wide."}, "notes": ["Whether the gap is direct is judged in the zone of the magnetic cell, which is twice as large as the crystal's primitive cell and folds its bands.", "Excitations within a partly filled d shell can absorb light far below this gap.", "That is with the moments along c, and is only an estimate, since a magnet's band edges may be other states in the two methods.", "The remaining notes are on the crystal's structure and ground state.", "r²SCAN can choose the wrong magnetic order, or give one to a crystal that really has none."], "caution": "The crystal's structure or ground state is in some doubt; see the notes after the results.", "values": {"band_gap_eV": 4.62, "gap_type": "indirect", "least_direct_gap_eV": 4.66, "band_gap_with_spin_orbit_eV": 4.61}, "structure": {"cell": {"a": 4.945, "c": 8.528}, "sites": [["Tl", "1a", 0, 0, 0], ["Cr", "1b", 0, 0, 0.5], ["Se", "2d", "1/3", "2/3", 0.2998], ["O", "2d", "1/3", "2/3", 0.1097], ["O", "6g", 0.0323, 0.3342, 0.3616]], "relaxed_in": "r²SCAN", "starting_structure": "a calculated one, made by putting other elements into a structure from the Materials Project or the Crystallography Open Database and relaxing it with the learned potential PET-OMat"}, "ground_state": {"method": "r²SCAN", "program": "dft", "energy_above_hull_meV_per_atom": 8, "band_gap_eV": 2.81, "band_gap_with_spin_orbit_eV": 2.8, "magnetic_order": "antiferromagnetic", "kind_of_order_is_decided_in_this_method": false}, "notes_on_the_results": {"notes": ["The gap with spin–orbit coupling is HSE06's, less the 0.01 eV that the coupling takes from the gap in r²SCAN on this structure.", "The remaining notes are on the crystal's structure and ground state.", "The magnetic order is undecided, since the lowest states are too close to rank with confidence."]}, "run_times": {"this_property": ["HSE06 single point with band energies (24 atoms, 45 k-points, bands at 8 k-points, spin-polarised): 2.4 min on 32 vCPUs (Intel Xeon)."]}}